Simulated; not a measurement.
{"formula": "CrCu4Sn", "space_group": "F-43m", "property": "relaxed structure and formation energy", "method": {"name": "r²SCAN", "program": "dft", "known_error": "On magnetic metals in our tests, it missed measured formation enthalpies by 0.08 eV per atom and volumes by 2% on average. Its competing phases and elements may have used any of our builds. Put on one zero, their energies agreed within 0.13 meV per atom in nine of ten, but about one magnetic run in fifty ended in another state."}, "notes": ["A learned potential took the relaxation's first steps, and DFT finished it. No distortion of lower symmetry was looked for, except any that an order of spins or orbitals brings, so the crystal may be unstable against one.", "The values with spin–orbit coupling rest on a further run, with no atom moved and the spins started along c. All the others leave it out.", "The hull is built from a list of measured and predicted phases of these elements, in the same method. Most of those were relaxed by a learned potential and then loosely by DFT, which in a few left the potential's cell as it was.", "In our tests the cohesive energies of 22 transition metals missed by 0.4 eV per atom on average, and a compound carries its elements' errors in proportion.", "The states at the Fermi level are averaged over about 0.1 eV.", "Our list of phases has no other structure of this formula, so none was compared.", "r²SCAN puts the magnetic metals Cr, Fe and Co too low in energy beside many of their compounds, so one that has been made can seem unstable, most of all where that element is among its competing phases. In our tests, the formation energies of CoSb, Co₂P, Zr₂Co, HfCo₂, FeGe, FeSi and Cr₃Si lay about 0.1 to 0.2 eV per atom above measured ones, but those of Pt's alloys with Cr or Fe (CrPt₃, FePt, FePt₃ and Fe₃Pt) lay about as far below. r²SCAN puts grey tin, the reference for Sn, about 0.1 eV per atom too far below white tin, the metal (against the real difference in Mehl et al., arXiv:2010.07168). So a metal's formation energy can be about 0.1 eV too high for each Sn atom, as our fit to measured intermetallics also finds, with a wide scatter. That changes its energy above the hull only where elemental Sn is a competing phase.", "r²SCAN can give a metal moments that are too large, or that the real one lacks, and can choose the wrong order."], "structure": {"cell": {"a": 6.921}, "sites": [["Cr", "4a", 0, 0, 0], ["Cu", "16e", 0.6256, 0.6256, 0.6256], ["Sn", "4c", 0.25, 0.25, 0.25]], "relaxed_in": "r²SCAN", "before_relaxation": {"source": "a calculated one from the Alexandria database", "space_group": "F-43m", "cell": {"a": 6.992}, "sites": [["Cr", "4a", 0, 0, 0], ["Cu", "16e", 0.6256, 0.6256, 0.6256], ["Sn", "4c", 0.25, 0.25, 0.25]]}}, "values": {"formation_energy_eV_per_atom": 0.034, "energy_above_hull_meV_per_atom": 34, "cohesive_energy_eV_per_atom": 3.69, "band_gap_eV": 0.0, "states_at_fermi_level_per_eV_per_atom": 0.29, "unenhanced_sommerfeld_coefficient_mJ_per_K2_per_mol_of_atoms": 0.69, "density_g_per_cm3": 8.51, "volume_Å3_per_atom": 13.81, "magnetic_order": "ferromagnetic", "kind_of_order_is_decided_in_this_method": true, "net_moment_μB_per_formula_unit": 4.01, "formation_energy_with_spin_orbit_eV_per_atom": 0.036, "band_gap_with_spin_orbit_eV": 0.0, "states_at_fermi_level_with_spin_orbit_per_eV_per_atom": 0.3, "dimensions_of_bonding": 3, "is_polar": false, "nearest_neighbours_Å": {"Cu–Cu": 2.44, "Cr–Cu": 2.87, "Cu–Sn": 2.87}, "neighbours": {"Cr": "12 Cu at 2.87 Å and 4 Sn at 3.00 Å", "Cu": "6 Cu (3 at 2.44 and 3 at 2.46 Å), 3 Cr at 2.87 Å and 3 Sn at 2.87 Å [icosahedron]", "Sn": "12 Cu at 2.87 Å and 4 Cr at 3.00 Å"}, "lowest_mixture_of_other_formulas": [{"formula": "Cu", "share_of_atoms": 0.667}, {"formula": "Cr", "share_of_atoms": 0.167}, {"formula": "Sn", "share_of_atoms": 0.167}], "energy_above_that_mixture_meV_per_atom": 34}, "notes_on_the_results": {"notes": ["The formation energy is relative to antiferromagnetic bcc Cr, fcc Cu and grey Sn.", "Its electrons could fill whole bands, but these overlap the next by at least 1.19 eV."]}, "run_times": {"relaxation_and_ground_state": ["The learned potential PET-OMat, first guess at the structure, which DFT may not use (6 atoms): 8 s on 4 vCPUs (AMD EPYC).", "r²SCAN single point, 7 runs (spin-polarised): from 10 s (6 atoms, 432 k-points, light settings) to 39 s (12 atoms, 256 k-points, light settings) on 4 vCPUs (Intel Xeon), summing to 2.4 min.", "r²SCAN single point, 3 runs (spin-polarised): from 11 s (12 atoms, 500 k-points) to 22 s (24 atoms, 128 k-points, light settings) on 16 vCPUs (AMD EPYC), summing to 48 s.", "r²SCAN relaxation (6 atoms, 432 k-points, spin-polarised, 5 steps): 13 s on 4 vCPUs (AMD EPYC).", "r²SCAN relaxation (12 atoms, 256 k-points, spin-polarised, 5 steps): 31 s on 16 vCPUs (Intel Xeon).", "r²SCAN single point with band energies (6 atoms, 10×10×10 k-mesh, bands at 108 k-points, spin-polarised): 43 s on 4 vCPUs (Intel Xeon).", "r²SCAN single point with density of states (6 atoms, 6×6×6 k-mesh, 12×12×12 k-mesh for the density of states, spin-polarised): 26 s on 4 vCPUs (Intel Xeon).", "r²SCAN+SOC single point with density of states (6 atoms, 6×6×6 k-mesh, 12×12×12 k-mesh for the density of states): 26 s on 16 vCPUs (AMD EPYC).", "Together these used 43 vCPU-minutes."]}}